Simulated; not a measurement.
{"formula": "Ba3Pt2In3", "space_group": "Cmcm", "property": "orbital make-up of the electronic states", "method": {"name": "r²SCAN, with Löwdin's projections of the states", "program": "our DFT code", "known_error": "In our tests on 61 crystals, our DFT code and VASP agreed within 0.05 eV on a centre and 1 point on a share nine times in ten, but another choice of orbitals often changes a share by 10 to 60% of itself, and typically moves a centre by 0.1 eV, or by 0.3 for an early metal's d and 0.7 for a metal's p."}, "notes": ["Our DFT code projects the states on free atoms' orbitals, made orthogonal by Löwdin's method, and our own script averages over energy, so counts and shares are approximate.", "A shell's centre is the mean energy of the middle 80% of its filled states, over all its element's atoms, and its marks are the means around their 10% and 90% points. Its count includes its share of the bonds, so a formally empty shell has one too.", "Energies are from the Fermi level, and states are counted down to −12 eV, or −17 for Ba 5p, In 5s and In 5p. A shell may have gaps between its marks, so its centre is a mean and needn't be a level. Weight in a distant band can pull a mark far out, and the centre too.", "Densities of states are of both spins, and are converged to about 5%, except beside narrow peaks and in dips. Those at the Fermi level are averaged over about 0.1 eV, so beside a steep edge they take in its tail.", "The rest of the states lies in shells that aren't named, such as most elements' outer s, or in no orbital, as between the atoms. Most metals' empty p shells aren't projected on, so their neighbours' counts and shares take in part of that weight.", "The empty d shell of Ba is projected on for the shares, and not for the counts.", "The d shell of Ba is wide enough to take in part of the neighbours' states, so its weight at the Fermi level can be too high.", "These states are calculated without spin–orbit coupling, which would split Ba 5p, In 5p and Pt 5d."], "structure": {"cell": {"a": 4.523, "b": 12.441, "c": 17.543}, "sites": [["Ba", "4c", 0, 0.1577, 0.25], ["Ba", "8f", 0, 0.4478, 0.104], ["Pt", "8f", 0, 0.2578, 0.6137], ["In", "4c", 0, 0.8618, 0.25], ["In", "8f", 0, 0.1718, 0.0374]], "relaxed_in": "r²SCAN", "starting_structure": "a calculated one from the Alexandria database"}, "values": {"filled_shells": {"Ba 5p": {"electrons_per_atom": 5.9, "centre_eV": -13.95, "lower_mark_eV": -14.3, "upper_mark_eV": -13.7}, "Pt 5d": {"electrons_per_atom": 9.2, "centre_eV": -2.91, "lower_mark_eV": -3.8, "upper_mark_eV": -2.1}, "In 5s": {"electrons_per_atom": 1.5, "centre_eV": -5.3, "lower_mark_eV": -7.4, "upper_mark_eV": -1.7}, "In 5p": {"electrons_per_atom": 2.4, "centre_eV": -2.05, "lower_mark_eV": -6.7, "upper_mark_eV": -0.2}}, "states_at_the_fermi_level_per_eV_per_atom": 0.66, "mean_states_per_eV_per_atom_in_ranges_from_the_fermi_level": {"−1.5 to 0 eV": 0.49, "−0.3 to 0 eV": 0.69, "0 to 0.3 eV": 0.62, "0 to 1.5 eV": 0.71}, "shares_at_the_fermi_level_percent": {"In 5p": 45, "Ba 5d": 33, "Pt 5d": 10, "In 5s": 3, "the rest": 10}, "states_at_the_fermi_level_per_eV_per_atom_of_its_element": {"Ba 5d": 0.58, "Pt 5d": 0.25, "In 5s": 0.048, "In 5p": 0.79}}, "ground_state": {"method": "r²SCAN", "program": "our DFT code", "energy_above_hull_meV_per_atom": 37, "magnetic_order": "none"}, "notes_on_the_results": {"notes": ["Within 1.5 eV of the Fermi level the density of states, per eV and atom and averaged over about 0.1 eV, is highest (0.87) at +1.30 eV. Within 1.5 eV of the Fermi level it is lowest (0.27) at −1.05 eV."]}, "run_times": {"this_property": ["Our DFT code, r²SCAN single point with density of states, 2 runs (16 atoms, 192 k-points, 1,024-point k-mesh for the density of states): 2.0 to 2.2 min each on 16 vCPUs (AMD EPYC).", "Of these, the runs added for the analysis of the shells (methods run: r²SCAN) used 32 vCPU-minutes.", "Of these, the runs added for the analysis of the Fermi level (methods run: r²SCAN) used 35 vCPU-minutes.", "A calculation may also rest on runs that weren't added for it."]}}